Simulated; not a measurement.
{"material": "amorphous Si₆₃Al₃₇ oxynitride with 37% N", "nominal_atomic_percent": {"Al": 14.62, "N": 22.38, "O": 38.12, "Si": 24.88}, "how_its_cells_were_made": "The learned potential PET-MAD-S 1.6 cooled 6 melts of about 101 atoms (starting temperature 3900 to 4200 K) at 85 to 92 K/ps, with its pressure corrected to DFT's, to 45% of their starting temperature, and then to 300 K in a few ps. VASP, in r²SCAN+rVV10 without spin, then relaxed each glass's atoms and volume at 0 K. Springs kept the hot anions from pairing. So fast a quench leaves more disorder than a real glass has, and the composition may really crystallise or unmix.", "cell": "Number 4 of 6. One cell's values scatter about the glass's.", "atoms_in_the_cell": {"Al": 15, "N": 23, "O": 38, "Si": 25}, "structure": {"method": "A learned potential's quench, last relaxed in r²SCAN+rVV10 by our DFT code.", "cubic_cell_side_angstrom": 10.397, "positions_angstrom": {"Al": [[1.13, 3.41, 2.76], [7.3, 0.58, 9.49], [10.22, 1.89, 7.74], [7.83, 7.86, 4.48], [0.95, 3.72, 5.93], [10.39, 9.07, 8.76], [0.39, 1.13, 1.52], [3.65, 1.2, 1.32], [2.0, 0.33, 9.44], [4.53, 6.95, 3.7], [4.58, 2.01, 8.95], [8.81, 4.17, 1.67], [3.62, 2.62, 6.37], [3.43, 4.65, 3.97], [8.6, 3.17, 5.1]], "N": [[7.95, 9.38, 3.48], [10.1, 2.15, 5.86], [10.27, 9.74, 1.6], [0.17, 5.07, 2.76], [4.46, 2.68, 0.36], [0.97, 7.01, 1.07], [4.21, 3.67, 7.99], [7.17, 9.33, 8.64], [5.61, 6.28, 7.81], [4.97, 9.0, 7.07], [1.91, 2.63, 7.18], [9.79, 3.5, 8.64], [9.38, 5.18, 0.03], [10.29, 2.91, 1.14], [9.32, 7.87, 9.64], [7.27, 0.11, 6.09], [2.58, 4.35, 1.9], [3.57, 0.55, 8.69], [1.77, 5.14, 6.88], [7.3, 7.8, 6.21], [8.11, 4.47, 3.51], [1.96, 4.07, 9.72], [4.59, 5.31, 10.21]], "O": [[6.75, 5.22, 5.58], [10.39, 8.76, 7.1], [7.32, 2.81, 6.19], [8.83, 7.42, 1.77], [3.03, 7.27, 7.58], [0.34, 9.97, 4.81], [9.3, 6.97, 4.4], [8.57, 1.43, 4.06], [7.74, 9.5, 0.67], [4.35, 3.18, 4.82], [3.78, 6.05, 5.28], [0.61, 1.69, 3.26], [4.33, 1.08, 6.19], [9.81, 4.55, 5.37], [1.88, 3.79, 4.38], [1.59, 7.58, 5.41], [7.19, 4.02, 1.02], [6.12, 1.47, 8.28], [4.43, 7.96, 9.57], [3.48, 1.58, 3.0], [4.39, 8.7, 3.74], [4.66, 7.45, 1.67], [2.75, 6.42, 3.2], [8.48, 1.3, 8.19], [5.78, 2.79, 2.66], [5.08, 5.15, 3.35], [8.33, 5.74, 7.69], [6.89, 1.53, 0.47], [6.74, 7.08, 10.38], [5.88, 0.81, 4.02], [1.49, 9.04, 9.87], [2.34, 9.82, 6.54], [1.99, 1.08, 0.68], [0.39, 0.52, 8.75], [6.54, 6.91, 3.67], [6.86, 4.14, 8.89], [2.49, 9.04, 1.98], [4.67, 10.18, 1.34]], "Si": [[4.53, 7.64, 7.98], [9.52, 5.46, 4.03], [8.49, 4.62, 8.85], [6.61, 5.29, 3.95], [10.22, 1.08, 4.59], [4.84, 2.0, 3.74], [6.7, 9.15, 7.0], [4.1, 8.97, 2.2], [3.38, 4.16, 0.4], [7.27, 1.5, 7.08], [3.8, 10.27, 7.12], [5.12, 6.92, 0.2], [5.36, 4.83, 8.68], [6.15, 2.81, 1.09], [8.71, 9.07, 1.97], [9.73, 6.81, 0.5], [7.69, 8.33, 9.85], [7.03, 6.27, 6.81], [1.2, 8.72, 1.09], [1.07, 9.01, 5.95], [1.62, 5.88, 2.19], [2.38, 4.04, 8.02], [7.35, 0.29, 4.37], [2.51, 6.51, 6.25], [0.24, 3.84, 10.08]]}}, "density": {"method": "The volume that VASP's r²SCAN+rVV10 gave after the learned potential's quench.", "known_error": "It was 4% from the measured density (root mean square) in 45 oxide glasses and dense films.", "g_per_cm3": 3.01}, "thermal_conductivity": {"method": "Calculated by the harmonic theory of Allen and Feldman, in r²SCAN+rVV10 without spin, by our plane-wave PAW DFT code. That relaxed the cell's atoms again at its volume, to 0.003 eV/Å, and found its force constants by perturbation theory, at 500 eV and Γ. They were interpolated to 4×4×4 wavevectors, with the long-ranged forces of the Born charges. A mode's diffusivity sums its couplings to the others by the heat flux, and we gave that sum's delta function a Gaussian's standard deviation of 1.6 meV, which is four spacings of the lower half of the modes. The modes have Bose–Einstein statistics, and the structure is frozen at every temperature. Anharmonicity, the long free paths of sound waves, any electrons' heat and a film's interfaces are left out.", "known_error": "It usually reads low, and it failed its check on films. For about 55 bulk oxide glasses at room temperature, it gave a median 0.8 of the measured value, and 0.65 to 1.1 for eight in ten. About a quarter of those were measured as diffusivities, which we multiplied by our own heat capacities. For 19 oxide and nitride films the median was 0.8 too, but that range was 0.5 to 1.6, and it predicted the changes between one laboratory's films no better than assuming none. In–Zn and In–Ga–Zn oxides read 0.45 to 0.75, and no oxide of Hf or Zr could be checked. Other temperatures are nearly unchecked, and the cold values can be much lower still, as Si₃N₄'s was at 100 K.", "cautions": ["Some of these results are doubtful; see the notes after them."], "at_300_k_w_per_m_k": 1.23, "along_x_y_and_z_at_300_k_w_per_m_k": [1.22, 1.25, 1.23], "by_temperature_w_per_m_k": {"100 K": 0.475, "150 K": 0.746, "200 K": 0.955, "250 K": 1.11, "300 K": 1.23, "400 K": 1.39, "500 K": 1.49, "600 K": 1.55}, "notes_on_the_results": {"cautions": ["In this cell, halving or doubling the Gaussian changes the value at 100 K by 13%."]}}, "dielectric_response": {"method": "Perturbation theory in r²SCAN+rVV10 by our DFT code, on a shifted 2×2×2 mesh, with the ions' part from the harmonic modes at Γ. One soft mode can dominate that part in a cell.", "known_error": "These weren't themselves checked against measurements. In 356 oxide cells both constants were a median 2% above those of a method in VASP, whose static constant erred by about 25% against measured oxides. That one was 1.6 to 1.8 times too high for five of nine films with much La or Zr, and only 0.4 to 0.6 of the four highest measured constants, those of Nb₂O₅, SrTa₂O₆, LaLuO₃ and a bismuth borate.", "electronic_dielectric_constant": 3.19, "static_dielectric_constant": 7.66, "mean_born_charges_e": {"Al": 2.79, "N": -2.25, "O": -1.86, "Si": 3.23}}, "run_times": ["r²SCAN+rVV10 relaxation, perturbation theory with a field and Allen–Feldman sums in our DFT code (101 atoms): 422 s on 16 vCPUs (AMD EPYC)."]}